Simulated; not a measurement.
{"formula": "Mg2Ir2Ge", "space_group": "C2/c", "property": "Mössbauer parameters", "of": {"nucleus": "193Ir"}, "method": {"name": "r²SCAN", "program": "dft", "known_error": "These runs use's own PAW data, which differ from the ground state's."}, "notes": ["Spin–orbit coupling is left out, which can move the gradients at and beside Ir. In our tests it moved some heavy elements' by next to nothing, and Bi's in Bi₂Se₃ by over half."], "values": {"sites": {"Ir": {"isomer_shift_mm_per_s": 1.04, "quadrupole_splitting_mm_per_s": -4.51, "Vzz_1e21_V_per_m2": -28.8, "asymmetry": 0.31, "Vzz_axis": "towards a neighbouring Ir"}}}, "structure": {"cell": {"a": 9.616, "b": 5.21, "c": 7.226, "beta": 103.15}, "sites": [["Mg", "8f", 0.1475, 0.1405, 0.1489], ["Ir", "8f", 0.1346, 0.3489, 0.512], ["Ge", "4e", 0, 0.6075, 0.25]], "relaxed_in": "r²SCAN", "starting_structure": "a guess, made by putting other elements into a known structure and scaling its cell"}, "ground_state": {"method": "r²SCAN", "program": "dft", "energy_above_hull_meV_per_atom": 5, "magnetic_order": "none"}, "notes_on_the_results": {"notes": ["The parameters are for atoms at rest. Velocities are for the γ ray of 73 keV. The splitting has the sign of eQVzz, for the ground level's tabulated quadrupole moment Q of +751 mb (Stone, IAEA, INDC(NDS)-0833, 2021).", "By Löwdin's projections in the DFT code, Ir's d orbitals hold 8.39 electrons, and dxy + dx²−y² − (dxz + dyz)/2 − dz² is +0.28, with z along the axis of Vzz. These counts move charge from anions to cations, so they compare only between sites with like neighbours, and to about 0.03 electron. A positive imbalance makes Vzz more positive, but uneven p orbitals, which aren't counted, often outweigh it.", "The isomer shift is against Ir metal, from the density at the nucleus by a straight line that is fitted to the measured shifts of 7 sites. So few sites make the known error itself unsure, and five of them are complex ions, which we calculated in salts of our own choice."]}, "run_times": {"this_property": ["r²SCAN single point with electric field gradients (10 atoms, 2,400 k-points): 56 s on 16 vCPUs (Intel Xeon).", "r²SCAN single point with electric field gradients on a coarser k-mesh as a check (10 atoms, 1,152 k-points): 2.5 min on 4 vCPUs (Intel Xeon).", "r²SCAN single point (10 atoms, 576 k-points): 39 s on 16 vCPUs (Intel Xeon).", "Together these used 35 vCPU-minutes."]}}